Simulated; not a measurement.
{"formula": "Ce2In", "space_group": "P6_3/mmc", "property": "Raman spectrum", "method": {"name": "harmonic modes at Γ, from force constants by displacements in r²SCAN", "program": "The DFT code, with our own scripts for the modes and their symmetries", "known_error": "In our tests on 8 metals, half of 23 measured Raman lines were met within 2.1%, but three were 13 to 15% off."}, "notes": ["The lines' areas aren't calculated.", "The magnetic order has less symmetry than the atoms, and the modes are averaged over its domains, so any splitting that it causes is left out.", "Scattering by magnons is left out.", "The k-points can move a metal's low modes far: in our tests a denser mesh raised one by half in one metal, and made a large imaginary one real in another.", "The remaining notes are on the crystal's structure and ground state.", "r²SCAN leaves the 4f electron of trivalent Ce at the Fermi level, which can make an insulator a metal. A partly filled 4f shell has several states in r²SCAN, and a calculation can end in one that is up to 0.1 eV per atom above the lowest.", "r²SCAN can give a metal moments that are too large, or that the real one lacks, and can choose the wrong order."], "caution": "Some of these results are doubtful; see the notes after them.", "structure": {"cell": {"a": 5.582, "c": 6.751}, "sites": [["Ce", "2a", 0, 0, 0], ["Ce", "2c", "1/3", "2/3", 0.25], ["In", "2d", "1/3", "2/3", 0.75]], "relaxed_in": "r²SCAN", "starting_structure": "a calculated one from the Materials Project"}, "values": {"lines_allowed_by_symmetry": 2, "strongest_line_cm-1": null, "strongest_line_percent_of_area": null, "strongest_line_efficiency_1e-9_per_cm_per_sr": null, "total_efficiency_1e-9_per_cm_per_sr": null, "lines": [{"frequency_cm-1": 66, "symmetry": "E2g", "kinetic_energy_and_motion": "Ce 56%, In 44%"}, {"frequency_cm-1": 128, "symmetry": "E2g", "kinetic_energy_and_motion": "In 56%, Ce 44%"}], "optical_modes_by_where_symmetry_allows_them": {"Raman": "2E2g", "infrared": "2A2u + 2E1u", "neither Raman nor infrared": "2B1g + B2u + E2u"}}, "ground_state": {"method": "r²SCAN", "program": "dft", "energy_above_hull_meV_per_atom": 0, "magnetic_order": "ferromagnetic", "kind_of_order_is_decided_in_this_method": false}, "notes_on_the_results": {"notes": ["In r²SCAN the crystal has no gap, so any laser would be in resonance.", "Its stability wasn't tested further by a spectrum from frozen waves.", "The remaining notes are on the crystal's structure and ground state.", "The magnetic order is undecided, since an order that lay near or below parallel spins in rougher runs has no final run on this structure.", "A distortion to a lower symmetry strains the crystal by up to 0.4% and shifts atoms by up to 0.03 Å, which is averaged out in the structure that is given."]}, "run_times": {"this_property": ["r²SCAN finite-difference Γ-point phonons with their ground state (6 atoms, 504 k-points, spin-polarised): 12 min on 16 vCPUs (Intel Xeon)."]}}